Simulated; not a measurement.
{"subject": "A step of wet etching: the Si–C bond of Si(OH)₃–CH₂SiH₃, attacked in water by HF₂⁻, with no further water molecules", "context": "The cluster is a free molecule that stands for one site of SiC or SiCO, with no lattice to hold it. The etchant is met in buffered and dilute HF. Clusters and etchants are crossed systematically, so this needn't be a workable etch, and one step's rate isn't a film's etch rate.", "cluster_smiles": "O[Si:1](O)(O)[CH2:2][SiH3]", "etchant_smiles": "[F-:3].F", "numbered_atoms": "1 is the centre, 2 leaves it, and 3 or an atom like it attacks. Protons on N, O, S and halogens are free to move, so the names are of the starting forms.", "total_charge": -1, "method": {"search": "A learned potential (OrbMol-v2), with a correction for the solvent that we fitted to DFT, searched at random for the complexes, intermediates and saddles, with protons passing directly or by way of the other molecules. It kept only paths on which the named etchant breaks the named bond, though a water may bind the centre too, and which leave the cluster's other bonds whole. So an attack by another of the molecules, on another bond or on a capping group may be faster. Most of that search ran on a quicker network that we taught to copy the potential, which then refined the lowest. All structures are closed shells, so no path by way of radicals, or of the solid's own electrons and holes, was searched.", "structures_and_vibrations": "B3LYP-D4 in PySCF, in a C-PCM continuum of water with SMD's radii (but at least 2 Å for metals), then converged the lowest candidates, followed each saddle downhill to both its ends by relaxations in short steps, and gave the vibrations, by differences of its forces. Its basis is def2-SVP on H to F, and def2-TZVP on heavier atoms without the main groups' f functions, with diffuse functions on N, chalcogens and halogens. Every structure, vibration and energy here is from DFT or beyond. ", "energies": "Final energies are single points by PySCF, in the def2-TZVPD basis with density fitting, in SMD's continuum of water at 25 °C, with SMD18's radii for Br and I and at least 2 Å for each metal. Elements past Kr have def2's scalar-relativistic core potentials, and there is no other relativity, no spin–orbit coupling and no counterpoise correction. The second continuum is C-PCM, with 1.2 times the van der Waals radii (1.32 Å for H, and at least 2.4 Å for metals) and no surface tensions. The values in a vacuum are on the same structures. There most ions with two or more negative charges don't bind their last electrons, which only the basis holds in. CCSD(T) is a composite estimate of its basis limit in a vacuum, with ωB97M-V's solvation energy added: Hartree–Fock in quadruple zeta, MP2's correlation extrapolated from triple and quadruple zeta (both by PySCF), and Psi4's DLPNO-CCSD(T) less its local MP2 in triple zeta, with its normal cut-offs, but for a tight one on pairs and looser ones on triples. The bases are jun-cc-pV(n+d)Z for H, B to F and Al to Cl, cc-pwCVnZ for the d block, and aug-cc-pwCVnZ less its highest diffuse shell for the heavier p block, with core potentials from Cu on. The d block's outer cores and the heavier p block's d shells are correlated, and other cores are frozen. On 14 small reactions of ours, the local approximation was 0.014 eV (0.6% of their mean size) from canonical CCSD(T) on average, and at most 0.04 eV (3%), and bound every complex a little too weakly.", "charges_and_bond_orders": "Charges, Wiberg's bond orders (both in intrinsic atomic orbitals) and frontier levels are ωB97M-V's in SMD. Atoms are numbered by their lines in that point's own structure, and angles are in degrees.", "free_energies": "A free energy adds to each method's energy the zero-point and thermal terms of a rigid rotor and harmonic oscillator, with Grimme's free-rotor entropy for soft modes, at 1 mol/L. Each state is the lowest arrangement that was found for it, with no symmetry number or entropy of conformers, so values are for one bond. Changes of conformer and of hydrogen bonds, the moves of protons away from an intermediate's centre or within the reactants' and products' complexes, and a metal's uptake of water are all taken to be fast.", "barriers_and_rates": "The barrier is the largest rise in free energy along the path, from the separate reactants, their complex, or any intermediate that is reached before that rise's top. B3LYP-D4, with estimated thermal terms, judges which minima off the path are so reached. But where such a minimum seemed deep enough to raise the barrier, and its way in lay within about 30 kJ/mol of that top, ωB97M-V at 25 °C settles it for all methods. Every method's barrier is along the path that is lowest by ωB97M-V, which needn't be its own lowest. Rates are Eyring's, with no tunnelling or recrossing. The continuum is that of pure water at 25 °C at every temperature, which is a rough stand-in for a hot or concentrated bath, and its own entropy is counted in the energy. Bringing molecules together costs a gas's entropy here, so a barrier from the separate reactants probably grows too fast with temperature, by roughly 15 kJ/mol in 100 K, and these rates give no reliable activation energy."}, "known_errors": "These calculations missed their check against measurements, in every method. On 31 measured rates of molecules in water, ωB97M-V's barriers are 13 kJ/mol (17%) off on average, which is over a hundredfold in rate. It orders 49 of 53 clearly different pairs of molecules' rates rightly, but its differences are about as far off as the measured ones are large. Against 19 etch rates of Si, Ge and their compounds, each taken as one site's barrier, it's 27 kJ/mol (30%) off, and orders only 16 of 21 clear pairs rightly, so it doesn't predict selectivities. Its 22 activation energies are 30 kJ/mol (51%) too low on average. No molecule tested an oxidation, fluoride's attack on Si, or any bond of Si or Ge but Si–O, and nothing tested HfO₂, ZrO₂, a low-k film or any III–V compound but AlN. The continuum alone hydrates a small ion too weakly, so with few waters the separate reactants lie too high, by tens of kJ/mol where there are none, and the levels above them are too low. The barrier can still be much higher, with so little water to carry a proton or hydrate the group that leaves. In our own tests, three new searches in place of the one, with an earlier and less thorough way of following them up, moved 102 barriers by 4 kJ/mol (6%) on average, 13 of them by over 10, and by at most 26. Converging and vibrating the structures again in a triple-zeta basis on every atom moved 21 smaller cases' barriers by 1.2 kJ/mol (1.4%) on average, and by at most 4. The forces leave out the grid's response. Adding it, on a finer grid, moved 34 structures' free energies by 0.3 kJ/mol on average (0.4% of a typical barrier), and by at most 3.", "separate_reactants": {"about": "The zero of every level is the cluster alone at 1 mol/L, and the etchant together with its waters at 1 mol/L, each in the continuum.", "cluster": {"centre": "Si2", "centre's_charge": 1.86, "centre's_neighbours": [{"atoms": "Si2–C5", "group": "CH₂(Si), which leaves", "length_ang": 1.842, "bond_order": 0.78, "charge": -1.14}, {"atoms": "Si2–O1", "group": "OH", "length_ang": 1.65, "bond_order": 0.75, "charge": -0.92, "hydrogen_bonds_accepted": 0, "angle_from_the_leaving_atom": 107}, {"atoms": "Si2–O3", "group": "OH", "length_ang": 1.645, "bond_order": 0.75, "charge": -0.92, "hydrogen_bonds_accepted": 0, "angle_from_the_leaving_atom": 108}, {"atoms": "Si2–O4", "group": "OH", "length_ang": 1.652, "bond_order": 0.75, "charge": -0.91, "hydrogen_bonds_accepted": 0, "angle_from_the_leaving_atom": 115}], "highest_filled_eV": -10.857, "lowest_empty_eV": 0.716}, "etchant_with_its_waters": {"molecules": "HF₂⁻", "highest_filled_eV": -11.583}}, "mechanism": "associative: the centre takes a new group, and the bond breaks afterwards", "lowest_path_found": [{"point": "the reactants' complex", "molecules": "Si₂CH₈O₃ + HF₂⁻", "free_energy_at_25_C_kJ_per_mol": {"ωB97M-V": -3.0, "PBE0-D3(BJ)": -4.1, "r²SCAN-D4": -10.5, "LC-ωPBE-D3(BJ)": 2.5, "CCSD(T)": -2.7, "ωB97M-V in C-PCM": -2.3}, "energy_without_thermal_terms_by_ωB97M-V_kJ_per_mol": -46.4, "centre": "Si2", "centre's_charge": 1.84, "centre's_neighbours": [{"atoms": "Si2–C5", "group": "CH₂(Si), which leaves", "length_ang": 1.846, "bond_order": 0.78, "charge": -1.14}, {"atoms": "Si2–O1", "group": "OH", "length_ang": 1.645, "bond_order": 0.76, "charge": -0.94, "hydrogen_bonds_accepted": 0, "angle_from_the_leaving_atom": 108}, {"atoms": "Si2–O3", "group": "OH", "length_ang": 1.66, "bond_order": 0.72, "charge": -0.92, "hydrogen_bonds_accepted": 0, "angle_from_the_leaving_atom": 112}, {"atoms": "Si2–O4", "group": "OH", "length_ang": 1.64, "bond_order": 0.77, "charge": -0.94, "hydrogen_bonds_accepted": 0, "angle_from_the_leaving_atom": 109}]}, {"point": "saddle 1", "what": "Between the two ends of its descents, Si2–F8 forms.", "unstable_mode_per_cm": "128i", "that_mode_mostly_changes": ["Si2–F8"], "free_energy_at_25_C_kJ_per_mol": {"ωB97M-V": 37.4, "PBE0-D3(BJ)": 46.4, "r²SCAN-D4": 36.9, "LC-ωPBE-D3(BJ)": 48.3, "CCSD(T)": 38.8, "ωB97M-V in C-PCM": 41.9}, "energy_without_thermal_terms_by_ωB97M-V_kJ_per_mol": -11.6, "centre": "Si2", "centre's_charge": 1.81, "centre's_neighbours": [{"atoms": "Si2–C5", "group": "CH₂(Si), which leaves", "length_ang": 1.863, "bond_order": 0.75, "charge": -1.12}, {"atoms": "Si2–O1", "group": "OH", "length_ang": 1.671, "bond_order": 0.71, "charge": -0.92, "hydrogen_bonds_accepted": 0, "angle_from_the_leaving_atom": 120}, {"atoms": "Si2–O3", "group": "OH", "length_ang": 1.706, "bond_order": 0.65, "charge": -0.95, "hydrogen_bonds_accepted": 0, "angle_from_the_leaving_atom": 98}, {"atoms": "Si2–O4", "group": "OH", "length_ang": 1.674, "bond_order": 0.72, "charge": -0.92, "hydrogen_bonds_accepted": 0, "angle_from_the_leaving_atom": 118}, {"atoms": "Si2–F8", "group": "F", "length_ang": 2.142, "bond_order": 0.22, "charge": -0.64, "hydrogen_bonds_accepted": 1, "angle_from_the_leaving_atom": 84}]}, {"point": "intermediate 1", "what": "an adduct", "molecules": "Si₂CH₈O₃F⁻ + HF", "free_energy_at_25_C_kJ_per_mol": {"ωB97M-V": 21.5, "PBE0-D3(BJ)": 28.0, "r²SCAN-D4": 18.3, "LC-ωPBE-D3(BJ)": 30.1, "CCSD(T)": 20.8, "ωB97M-V in C-PCM": 23.0}, "energy_without_thermal_terms_by_ωB97M-V_kJ_per_mol": -31.3, "centre": "Si2", "centre's_charge": 1.82, "centre's_neighbours": [{"atoms": "Si2–C5", "group": "CH₂(Si), which leaves", "length_ang": 1.879, "bond_order": 0.72, "charge": -1.12}, {"atoms": "Si2–O1", "group": "OH", "length_ang": 1.813, "bond_order": 0.48, "charge": -0.84, "hydrogen_bonds_accepted": 1, "angle_from_the_leaving_atom": 91}, {"atoms": "Si2–O3", "group": "OH", "length_ang": 1.692, "bond_order": 0.69, "charge": -0.93, "hydrogen_bonds_accepted": 0, "angle_from_the_leaving_atom": 121}, {"atoms": "Si2–O4", "group": "OH", "length_ang": 1.688, "bond_order": 0.7, "charge": -0.92, "hydrogen_bonds_accepted": 0, "angle_from_the_leaving_atom": 120}, {"atoms": "Si2–F7", "group": "F", "length_ang": 1.767, "bond_order": 0.45, "charge": -0.68, "hydrogen_bonds_accepted": 0, "angle_from_the_leaving_atom": 92}]}, {"point": "saddle 2", "what": "Between the two ends of its descents, Si2–C5 breaks and H17 moves from F8 to C5.", "unstable_mode_per_cm": "475i", "that_mode_mostly_changes": ["C5–H17", "Si2–C5", "F8–H17"], "free_energy_at_25_C_kJ_per_mol": {"ωB97M-V": 118.5, "PBE0-D3(BJ)": 120.3, "r²SCAN-D4": 106.8, "LC-ωPBE-D3(BJ)": 135.1, "CCSD(T)": 119.1, "ωB97M-V in C-PCM": 121.8}, "energy_without_thermal_terms_by_ωB97M-V_kJ_per_mol": 78.6, "centre": "Si2", "centre's_charge": 1.95, "centre's_neighbours": [{"atoms": "Si2–C5", "group": "CH₂(Si), which leaves", "length_ang": 2.7, "bond_order": 0.18, "charge": -1.22}, {"atoms": "Si2–O1", "group": "OH", "length_ang": 1.647, "bond_order": 0.74, "charge": -0.91, "hydrogen_bonds_accepted": 0, "angle_from_the_leaving_atom": 85}, {"atoms": "Si2–O3", "group": "OH", "length_ang": 1.647, "bond_order": 0.74, "charge": -0.91, "hydrogen_bonds_accepted": 0, "angle_from_the_leaving_atom": 81}, {"atoms": "Si2–O4", "group": "OH", "length_ang": 1.647, "bond_order": 0.74, "charge": -0.91, "hydrogen_bonds_accepted": 0, "angle_from_the_leaving_atom": 86}, {"atoms": "Si2–F7", "group": "F", "length_ang": 1.642, "bond_order": 0.56, "charge": -0.62, "hydrogen_bonds_accepted": 0, "angle_from_the_leaving_atom": 177}], "other_changing_bonds": [{"atoms": "C5–H17", "length_ang": 1.624, "bond_order": 0.24}, {"atoms": "F8–H17", "length_ang": 1.041, "bond_order": 0.54}]}, {"point": "the products' complex", "molecules": "SiH₃O₃F₂⁻ + SiCH₆", "free_energy_at_25_C_kJ_per_mol": {"ωB97M-V": -106.8, "PBE0-D3(BJ)": -89.0, "r²SCAN-D4": -108.6, "LC-ωPBE-D3(BJ)": -90.3, "CCSD(T)": -112.4, "ωB97M-V in C-PCM": -101.0}, "energy_without_thermal_terms_by_ωB97M-V_kJ_per_mol": -158.5, "centre": "Si2", "centre's_charge": 1.94, "centre's_neighbours": [{"atoms": "Si2–C5", "group": "CH₃(Si), which leaves", "length_ang": 4.144, "bond_order": 0, "charge": -0.88}, {"atoms": "Si2–O1", "group": "OH", "length_ang": 1.68, "bond_order": 0.69, "charge": -0.93, "hydrogen_bonds_accepted": 0}, {"atoms": "Si2–O3", "group": "OH", "length_ang": 1.681, "bond_order": 0.69, "charge": -0.93, "hydrogen_bonds_accepted": 0}, {"atoms": "Si2–O4", "group": "OH", "length_ang": 1.68, "bond_order": 0.69, "charge": -0.93, "hydrogen_bonds_accepted": 0}, {"atoms": "Si2–F7", "group": "F", "length_ang": 1.699, "bond_order": 0.48, "charge": -0.67, "hydrogen_bonds_accepted": 0}, {"atoms": "Si2–F8", "group": "F", "length_ang": 1.755, "bond_order": 0.46, "charge": -0.67, "hydrogen_bonds_accepted": 0}]}], "barrier": {"at_25_C_kJ_per_mol": {"ωB97M-V": 121.5, "PBE0-D3(BJ)": 124.5, "r²SCAN-D4": 117.3, "LC-ωPBE-D3(BJ)": 135.1, "CCSD(T)": 121.9, "ωB97M-V in C-PCM": 124.1}, "range_over_the_methods_kJ_per_mol": 17.8, "that_range_as_percent_of_ωB97M-V's_barrier": 15, "by_ωB97M-V_it_runs": "from the reactants' complex to saddle 2", "its_parts_by_ωB97M-V_kJ_per_mol": {"energy_in_a_vacuum": 98.0, "the_continuum": 27.0, "zero_point_energy": -4.6, "thermal_enthalpy": 0.2, "minus_T_times_entropy": 1.0}, "the_same_rise_by_the_structures'_B3LYP-D4_kJ_per_mol": 152.9}, "rates": [{"celsius": 25, "barrier_by_ωB97M-V_kJ_per_mol": 121.5, "log10_of_the_rate_per_second_with_1_mol_per_L_of_etchant": {"ωB97M-V": -8.5, "PBE0-D3(BJ)": -9.0, "r²SCAN-D4": -7.8, "LC-ωPBE-D3(BJ)": -10.9, "CCSD(T)": -8.6, "ωB97M-V in C-PCM": -8.9}, "log10_of_the_dilute_rate_constant_from_the_separate_reactants_by_ωB97M-V_L_per_mol_s": -8.0}, {"celsius": 80, "barrier_by_ωB97M-V_kJ_per_mol": 125.6, "log10_of_the_rate_per_second_with_1_mol_per_L_of_etchant": {"ωB97M-V": -5.7, "PBE0-D3(BJ)": -6.0, "r²SCAN-D4": -4.5, "LC-ωPBE-D3(BJ)": -8.2, "CCSD(T)": -5.8, "ωB97M-V in C-PCM": -6.2}}], "net_reaction": {"about": "That bond's reaction with the neutral reagent, between separate molecules in the continuum with no explicit water, each at 1 mol/L but for water, which is pure. Against eight measured equilibria, ωB97M-V's net reactions are 28 kJ/mol (109%) too favourable for the four in which HF replaces a borate's OH, and 6 (47%) off on average for the rest. Against the NBS tables (Wagman et al., J. Phys. Chem. Ref. Data 11, Suppl. 2, 1982), ωB97M-V in SMD hydrates a lone HF 14 kJ/mol (43%) too weakly, and a water 4 kJ/mol (16%) too strongly, which by itself makes the side with HF too high.", "smiles": "F + O[Si](O)(O)C[SiH3] >> C[SiH3] + O[Si](O)(O)F", "free_energy_at_25_C_kJ_per_mol": {"ωB97M-V": -129.9, "PBE0-D3(BJ)": -123.0, "r²SCAN-D4": -136.6, "LC-ωPBE-D3(BJ)": -122.5, "CCSD(T)": -131.2, "ωB97M-V in C-PCM": -133.5}, "energy_without_thermal_terms_by_ωB97M-V_kJ_per_mol": -122.9}, "other_saddles_or_held_points": {"about": "These are the structures' own B3LYP-D4 energies, with no thermal terms, above the reactants' complex. None is on the paths above.", "list": [{"between": ["an intermediate with the bond broken and nothing in its place", "an intermediate with the bond broken and nothing in its place"], "is_a_saddle": true, "energy_kJ_per_mol": 133.8, "changing_bonds_ang": ["O–H 1.08", "F–H 1.33"]}, {"between": ["the products' complex", "an intermediate with the bond broken and nothing in its place"], "is_a_saddle": true, "energy_kJ_per_mol": 140.1, "changing_bonds_ang": ["Si–F 2.84", "F–H 1.05", "F–H 1.26"]}, {"between": ["the reactants' complex", "an intermediate with the bond broken and nothing in its place"], "is_a_saddle": true, "energy_kJ_per_mol": 186.5, "changing_bonds_ang": ["Si–C 2.03", "O–H 1.28", "C–H 1.20", "F–H 1.08", "F–H 1.97", "F–H 1.45"]}]}, "starts_in_the_search": 8861, "doubts": ["Some of these results are doubtful; see the notes after them."], "series": ["Si–CH₂SiH₃, with OH or F on the centre, in which what changes is the number of F groups on the centre", "Si(OH)₃ bound to a bridging C, in which what changes is the group that leaves", "Si(OH)–CH₂SiH₃, with OH or CH₂SiH₃ on the centre, in which what changes is the number of CH₂SiH₃ groups on the centre", "Si(OH)₃ bound to SiH₃ through a bridge, in which what changes is the bridge", "Si(OH)₃–CH₂SiH₃ with each etchant"], "structures_ang": {"the separate cluster": ["O -1.089 -1.054 -1.231", "Si 0.405 -0.538 -0.759", "O 1.176 -1.625 0.206", "O 1.382 -0.367 -2.080", "C 0.154 1.007 0.211", "Si -0.851 0.900 1.792", "H -1.162 -1.797 -1.848", "H 1.518 -2.446 -0.178", "H 1.048 0.132 -2.840", "H -0.332 1.747 -0.449", "H 1.149 1.413 0.467", "H -0.219 -0.029 2.763", "H -0.950 2.239 2.430", "H -2.228 0.418 1.516"], "the reactants' complex": ["O -1.094 -1.011 0.066", "Si 0.347 -0.322 0.459", "O 1.059 -1.178 1.690", "O 0.166 1.199 1.045", "C 1.394 -0.270 -1.061", "Si 0.724 0.677 -2.533", "F -2.850 -0.602 2.020", "F -1.799 1.257 2.828", "H -1.808 -0.959 0.748", "H 1.159 -2.134 1.572", "H -0.519 1.324 1.749", "H 1.587 -1.309 -1.384", "H 2.374 0.163 -0.791", "H 1.698 0.656 -3.656", "H -0.547 0.081 -3.019", "H 0.464 2.097 -2.182", "H -2.354 0.331 2.450"], "saddle 1": ["O 1.601 1.260 -0.184", "Si 0.109 0.856 0.451", "O -0.719 2.238 -0.111", "O -0.064 1.052 2.105", "C -0.950 -0.430 -0.384", "Si -0.342 -0.959 -2.068", "F 0.412 -2.344 2.672", "F 1.262 -0.822 1.117", "H 2.282 0.611 0.048", "H -0.240 3.074 -0.014", "H -0.610 1.819 2.330", "H -1.039 -1.333 0.240", "H -1.962 -0.011 -0.516", "H -0.232 0.203 -2.991", "H 0.994 -1.606 -1.994", "H -1.275 -1.935 -2.694", "H 0.773 -1.672 1.993"], "intermediate 1": ["O -0.456 1.195 1.137", "Si 0.544 -0.264 0.737", "O -0.569 -1.188 1.615", "O 1.859 0.421 1.544", "C 0.304 0.029 -1.103", "Si -1.205 -0.817 -1.800", "F 1.489 -1.726 0.438", "F 0.125 3.394 0.427", "H -0.724 1.239 2.067", "H -0.315 -2.121 1.662", "H 2.635 -0.158 1.540", "H 0.200 1.106 -1.316", "H 1.178 -0.342 -1.663", "H -2.455 -0.327 -1.158", "H -1.343 -0.577 -3.264", "H -1.146 -2.290 -1.602", "H -0.120 2.424 0.739"], "saddle 2": ["O -1.641 -0.398 -1.597", "Si -1.160 -1.491 -0.462", "O 0.129 -2.464 -0.788", "O -1.606 -1.268 1.108", "C 0.820 0.265 0.070", "Si -0.007 1.790 0.590", "F -2.310 -2.612 -0.809", "F 3.325 1.147 0.266", "H -1.145 0.432 -1.626", "H 1.001 -2.066 -0.666", "H -1.087 -0.624 1.610", "H 1.110 0.088 -0.972", "H 1.159 -0.483 0.796", "H -0.920 2.304 -0.479", "H 0.847 2.970 0.944", "H -0.845 1.561 1.809", "H 2.330 0.848 0.207"], "the products' complex": ["O -1.267 -1.379 -0.210", "Si -1.419 -0.635 1.288", "O -2.117 -1.468 2.571", "O -0.906 0.951 1.503", "C 1.929 0.637 -0.797", "Si 0.726 0.987 -2.183", "F -2.956 -0.067 0.837", "F 0.167 -1.223 1.756", "H -0.420 -1.832 -0.319", "H -1.468 -1.956 3.096", "H 0.024 1.009 1.762", "H 1.502 -0.079 -0.079", "H 2.176 1.564 -0.256", "H 0.354 -0.259 -2.904", "H 1.334 1.913 -3.179", "H -0.521 1.623 -1.686", "H 2.863 0.213 -1.200"]}, "notes_on_the_results": {"doubts": ["The structures' own method gives a barrier 31 kJ/mol higher, so ωB97M-V's own saddle may lie elsewhere."]}, "run_times": ["search by a learned potential (OrbMol-v2) plus a model of solvation, 2 runs (14 to 17 atoms): 36 to 1,094 s each on 16 vCPUs (AMD EPYC).", "convergence of saddles, with the descents to their ends, by B3LYP-D4 in C-PCM water, in PySCF, 6 runs (17 atoms): 187 to 434 s each on 8 vCPUs (AMD EPYC, Intel Xeon).", "relaxation of the lowest candidates by B3LYP-D4 in C-PCM water, in PySCF, 3 runs (17 atoms): 143 to 261 s each on 8 vCPUs (AMD EPYC, Intel Xeon).", "vibrations by B3LYP-D4 in C-PCM water, in PySCF, 5 runs (17 atoms): 141 to 245 s each on 16 vCPUs (AMD EPYC, Intel Xeon).", "def2-TZVPD single points in PySCF, in four functionals in SMD water, and in ωB97M-V also in C-PCM and a vacuum, 11 runs (2 to 17 atoms): 11 to 460 s each on 4 vCPUs (AMD EPYC, Intel Xeon).", "relaxation of the lowest candidates by B3LYP-D4 in C-PCM water, in PySCF, 6 runs (2 to 14 atoms): 12 to 429 s each on 4 vCPUs (AMD EPYC, Intel Xeon).", "vibrations by B3LYP-D4 in C-PCM water, in PySCF, 5 runs (2 to 14 atoms): 6 to 440 s each on 4 vCPUs (AMD EPYC, Intel Xeon).", "search by a learned potential (OrbMol-v2) plus a model of solvation, 4 runs (2 to 8 atoms): 11 to 142 s each on 4 vCPUs (AMD EPYC, Intel Xeon)."]}